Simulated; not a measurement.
{"formula": "CoIr2Al3", "space_group": "P4/mmm", "property": "Mössbauer parameters", "of": {"nucleus": "193Ir"}, "method": {"name": "r²SCAN", "program": "dft", "known_error": "These runs use the DFT code's usual PAW data, as the ground state did."}, "notes": ["The hyperfine field rests on the calculated magnetic order, leaves out its orbital and dipolar parts, which can be as large, and isn't given as a value. It has hardly been tested at this nucleus, and may be several times off.", "Spin–orbit coupling is left out, which can move the gradients at and beside Ir. In our tests it moved some heavy elements' by next to nothing, and Bi's in Bi₂Se₃ by over half.", "The gradients are those of the magnetic state, whose order, uneven filling of the orbitals or slight distortion can give a site a gradient or an asymmetry that the structure's symmetry forbids.", "A range runs over a site's atoms, which the magnetic state makes differ.", "The remaining notes are on the crystal's structure and ground state.", "r²SCAN puts the magnetic metals Cr, Fe and Co too low in energy beside many of their compounds, so one that has been made can seem unstable, most of all where that element is among its competing phases.", "r²SCAN can give a metal moments that are too large, or that the real one lacks, and can choose the wrong order."], "caution": "The crystal's structure or ground state is in some doubt; see the notes after the results.", "structure": {"cell": {"a": 2.954, "c": 8.781}, "sites": [["Co", "1a", 0, 0, 0], ["Ir", "2g", 0, 0, 0.3275], ["Al", "1d", 0.5, 0.5, 0.5], ["Al", "2h", 0.5, 0.5, 0.1529]], "relaxed_in": "r²SCAN", "starting_structure": "a calculated one from the Open Quantum Materials Database"}, "values": {"sites": {"Ir": {"isomer_shift_mm_per_s": -0.34, "quadrupole_splitting_mm_per_s": {"from": -0.08, "to": 0.01}, "contact_hyperfine_field_T": null}}}, "ground_state": {"method": "r²SCAN", "program": "dft", "energy_above_hull_meV_per_atom": 8, "magnetic_order": "antiferromagnetic", "kind_of_order_is_decided_in_this_method": false}, "notes_on_the_results": {"notes": ["The parameters are for atoms at rest. Velocities are for the γ ray of 73 keV. The splitting has the sign of eQVzz, for the ground level's tabulated quadrupole moment Q of +751 mb (Stone, IAEA, INDC(NDS)-0833, 2021).", "At Ir, a coarser mesh of k-points changes the quadrupole splitting by 0.07 mm/s.", "So its gradient, in 10²¹ V/m², isn't given as a value: Vzz = −0.50 to +0.09 along c (towards a neighbouring Co) and η = 0.", "At Ir the calculation gives a contact hyperfine field of size 6.7 to 8.3 T.", "By Löwdin's projections in the DFT code, Ir's d orbitals hold 8.19 electrons, and dxy + dx²−y² − (dxz + dyz)/2 − dz² is −0.01, with z along the axis of Vzz. These counts move charge from anions to cations, so they compare only between sites with like neighbours, and to about 0.03 electron. A positive imbalance makes Vzz more positive, but uneven p orbitals, which aren't counted, often outweigh it.", "The isomer shift is against Ir metal, from the density at the nucleus by a straight line that is fitted to the measured shifts of 7 sites. So few sites make the known error itself unsure, and five of them are complex ions, which we calculated in salts of our own choice.", "The remaining notes are on the crystal's structure and ground state.", "The magnetic order is undecided, since the lowest states are too close to rank with confidence."]}, "run_times": {"this_property": ["r²SCAN single point with electric field gradients (24 atoms, 648 k-points, spin-polarised): 4.3 min on 16 vCPUs (Intel Xeon).", "r²SCAN single point with electric field gradients on a coarser k-mesh as a check (24 atoms, 288 k-points, spin-polarised): 94 s on 4 vCPUs (Intel Xeon).", "r²SCAN single point (24 atoms, 288 k-points, spin-polarised): 43 s on 16 vCPUs (AMD EPYC).", "Together these used 87 vCPU-minutes."]}}